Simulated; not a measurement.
{"formula": "SrAgBr2Cl", "space_group": "P2_1/m", "property": "relaxed structure and formation energy", "method": {"name": "r²SCAN+rVV10", "program": "dft"}, "notes": ["A learned potential took the relaxation's first steps, and DFT finished it. No distortion of lower symmetry was looked for, except any that an order of spins or orbitals brings, so the crystal may be unstable against one.", "The hull is built from a list of measured and predicted phases of these elements, in the same method. Most of those were relaxed by a learned potential and then loosely by DFT, which in a few left the potential's cell as it was.", "In our tests the cohesive energies of 22 transition metals missed by 0.4 eV per atom on average, and a compound carries its elements' errors in proportion.", "A label such as Br1 counts that element's sites, in the structure's order.", "Our list of phases has no other structure of this formula, so none was compared.", "r²SCAN+rVV10 puts Cu's and Ag's filled d levels too high, so such a compound's gap is typically 1 to 2 eV too narrow, and can close."], "caution": "Some of these results are doubtful; see the notes after them.", "values": {"formation_energy_eV_per_atom": -1.717, "energy_above_hull_meV_per_atom": 85, "cohesive_energy_eV_per_atom": 3.6, "band_gap_eV": 2.71, "gap_is_direct": true, "least_direct_gap_eV": 2.71, "density_g_per_cm3": 4.56, "volume_Å3_per_atom": 28.45, "magnetic_order": "none", "dimensions_of_bonding": 3, "is_polar": false, "nearest_neighbours_Å": {"Ag–Br": 2.76, "Sr–Cl": 2.89, "Sr–Br": 3.09}, "neighbours": {"Ag": "6 Br at 2.76 to 3.25 Å, 2 Ag at 3.00 Å and 1 Cl at 3.14 Å", "Sr": "3 Cl (1 at 2.89 and 2 at 2.93 Å) and 4 Br (2 at 3.09 and 2 at 3.11 Å)", "Br1": "3 Ag (2 at 2.76 and 1 at 3.01 Å) and 1 Sr at 3.11 Å", "Br2": "3 Sr (2 at 3.09 and 1 at 3.11 Å) and 3 Ag (2 at 3.12 and 1 at 3.25 Å)", "Cl": "3 Sr (1 at 2.89 and 2 at 2.93 Å) and 1 Ag at 3.14 Å"}, "lowest_mixture_of_other_formulas": [{"formula": "SrBrCl", "space_group": "Pnma", "share_of_atoms": 0.6, "formation_energy_eV_per_atom": -2.713, "structure_is_from": "our own calculations"}, {"formula": "AgBr", "space_group": "Fm-3m", "share_of_atoms": 0.4, "formation_energy_eV_per_atom": -0.436, "structure_is_from": "the Materials Project"}], "energy_above_that_mixture_meV_per_atom": 85}, "structure": {"cell": {"a": 7.837, "b": 4.435, "c": 8.192, "beta": 88.03}, "sites": [["Ag", "2e", 0.1042, 0.25, -0.0759], ["Sr", "2e", 0.732, 0.25, 0.5891], ["Br", "2e", 0.7209, 0.25, 0.9694], ["Br", "2e", 1.0158, 0.25, 0.3142], ["Cl", "2e", 0.3637, 0.25, 0.6232]], "relaxed_in": "r²SCAN+rVV10", "before_relaxation": {"source": "a calculated one from the Alexandria database", "space_group": "P2_1/m", "cell": {"a": 8.104, "b": 4.636, "c": 10.195, "beta": 101.81}, "sites": [["Ag", "2e", 0.0478, 0.25, 0.0859], ["Sr", "2e", 0.7506, 0.25, 0.5606], ["Br", "2e", 0.7602, 0.25, 0.8853], ["Br", "2e", 0.9852, 0.25, 0.3421], ["Cl", "2e", 0.3985, 0.25, 0.5927]]}}, "notes_on_the_results": {"notes": ["The crystal's relaxation moved far from the starting structure.", "Through its 6 Br and 1 Cl, Ag shares faces with 2 Ag and 1 Sr, edges with 2 Ag and 4 Sr, and corners with 4 Sr. Through its 4 Br and 3 Cl, Sr shares a face with 1 Ag, edges with 4 Ag and 6 Sr, and corners with 4 Ag.", "The formation energy is relative to fcc Ag, fcc Sr (ferromagnetic in r²SCAN+rVV10, unlike the real metal; the moments lower that metal by about 8 meV per Sr atom), solid Br₂ and Cl₂ molecules.", "No moments survive from a start with parallel spins.", "The band gap is direct, at Γ."], "on_the_method": {"known_error": "On compounds with a large volume per atom in our tests, it missed measured formation enthalpies by 0.06 eV per atom and volumes by 1.7% on average. Its competing phases and elements may have used any of our builds. Put on one zero, their energies agreed within 0.13 meV per atom in nine of ten, but about one magnetic run in fifty ended in another state."}}, "run_times": {"relaxation_and_ground_state": ["The learned potential PET-MAD, first guess at the structure, which DFT may not use (10 atoms): 14 s on 4 vCPUs (Intel Xeon).", "r²SCAN+rVV10 single point (10 atoms, 30 k-points, spin-polarised): 15 s on 4 vCPUs (Intel Xeon).", "r²SCAN+rVV10 single point (10 atoms, 144 k-points): 4 s on 16 vCPUs (AMD EPYC).", "r²SCAN+rVV10 relaxation, 2 runs (10 atoms): 8 s (36 k-points, 2 steps) and 13 s (30 k-points, 15 steps) on 16 vCPUs (Intel Xeon).", "r²SCAN+rVV10 single point with band energies (10 atoms, 36 k-points, bands at 84 k-points): 9 s on 16 vCPUs (Intel Xeon).", "r²SCAN+rVV10 single point with band energies (10 atoms, 36 k-points, bands at 5 k-points): 10 s on 4 vCPUs (Intel Xeon).", "Together these used 12 vCPU-minutes."]}}